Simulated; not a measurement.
{"formula": "SrPt(PO4)2", "space_group": "C2/m", "property": "infrared spectrum", "method": {"name": "r²SCAN, from the harmonic vibrations at Γ and the Born charges", "program": "dft", "known_error": "In our tests of r²SCAN on 200 measured infrared and Raman lines of 41 crystals, half of the frequencies were within 1.6% and nine in ten within 7%, soft ones worst, but no intensity was compared with a measurement."}, "notes": ["By symmetry, the optical modes are 9Ag + 6Bg, seen in Raman spectra alone; and 7Au + 11Bu, seen in infrared spectra alone.", "Only a few kinds of bond are examined in naming a mode's motion, so it may also stretch others.", "The lines are at their harmonic, transverse frequencies. Stability away from Γ wasn't calculated. Intensities are areas, averaged over directions and for a mole of the formula as it's written. A relative one has the largest as 100, and is null where symmetry forbids the line. Brackets give the direction of the field that is absorbed. Only the main shares of the kinetic energy are given.", "The values leave out spin–orbit coupling.", "The remaining notes are on the crystal's structure and ground state.", "In our tests on compounds of Rh, Ir, Pd, Pt or Au with oxygen or a halogen, the gap in r²SCAN was typically 30 to 50% narrower than HSE06's, which may itself be too wide."], "structure": {"cell": {"a": 7.9, "b": 5.192, "c": 7.467, "beta": 93.97}, "sites": [["Sr", "2a", 0, 0, 0], ["Pt", "2c", 0, 0, 0.5], ["P", "4i", 0.3707, 0, 0.7092], ["O", "4i", 0.2497, 0, 0.541], ["O", "4i", 0.3039, 0, 0.8933], ["O", "8j", 0.0132, 0.2554, 0.2997]], "relaxed_in": "r²SCAN", "starting_structure": "a calculated one, made by putting other elements into a structure from the Materials Project or the Crystallography Open Database and relaxing it with the learned potential PET-OMat"}, "values": {"infrared_active_lines": 18, "strongest_line_cm-1": 891, "its_intensity_km_per_mol": 3388, "total_intensity_km_per_mol": 9878, "highest_polar_longitudinal_frequency_cm-1": 1192, "lines": [{"frequency_cm-1": 49, "symmetry": "Au (∥ b)", "relative_intensity": 3, "raman_active": false, "kinetic_energy": "Sr 68%, O 23%"}, {"frequency_cm-1": 89, "symmetry": "Bu (⊥ b)", "relative_intensity": 1, "raman_active": false, "kinetic_energy": "Sr 79%"}, {"frequency_cm-1": 107, "symmetry": "Bg", "relative_intensity": null, "raman_active": true, "kinetic_energy": "O 100%", "motion": "turns PO₄ groups"}, {"frequency_cm-1": 162, "symmetry": "Ag", "relative_intensity": null, "raman_active": true, "kinetic_energy": "O 77%, P 23%", "motion": "shifts PO₄ groups"}, {"frequency_cm-1": 165, "symmetry": "Au (∥ b)", "relative_intensity": 0, "raman_active": false, "kinetic_energy": "O 77%", "motion": "turns PO₄ groups"}, {"frequency_cm-1": 177, "symmetry": "Bu (⊥ b)", "relative_intensity": 5, "raman_active": false, "kinetic_energy": "Sr 75%"}, {"frequency_cm-1": 200, "symmetry": "Bu (⊥ b)", "relative_intensity": 4, "raman_active": false, "kinetic_energy": "O 67%, Pt 21%"}, {"frequency_cm-1": 226, "symmetry": "Au (∥ b)", "relative_intensity": 0, "raman_active": false, "kinetic_energy": "O 98%", "motion": "turns PO₄ groups"}, {"frequency_cm-1": 230, "symmetry": "Ag", "relative_intensity": null, "raman_active": true, "kinetic_energy": "O 69%, P 31%", "motion": "shifts PO₄ groups"}, {"frequency_cm-1": 234, "symmetry": "Bg", "relative_intensity": null, "raman_active": true, "kinetic_energy": "O 72%, P 28%", "motion": "shifts PO₄ groups"}, {"frequency_cm-1": 299, "symmetry": "Au (∥ b)", "relative_intensity": 10, "raman_active": false, "kinetic_energy": "O 61%, Pt 34%"}, {"frequency_cm-1": 305, "symmetry": "Bu (⊥ b)", "relative_intensity": 5, "raman_active": false, "kinetic_energy": "O 41%, Pt 39%, P 20%"}, {"frequency_cm-1": 322, "symmetry": "Bg", "relative_intensity": null, "raman_active": true, "kinetic_energy": "O 99%", "motion": "turns PO₄ groups"}, {"frequency_cm-1": 376, "symmetry": "Ag", "relative_intensity": null, "raman_active": true, "kinetic_energy": "O 86%"}, {"frequency_cm-1": 394, "symmetry": "Bu (⊥ b)", "relative_intensity": 0, "raman_active": false, "kinetic_energy": "O 74%", "motion": "bends PO₄ groups"}, {"frequency_cm-1": 426, "symmetry": "Ag", "relative_intensity": null, "raman_active": true, "kinetic_energy": "O 89%"}, {"frequency_cm-1": 464, "symmetry": "Bu (⊥ b)", "relative_intensity": 2, "raman_active": false, "kinetic_energy": "O 66%, P 20%"}, {"frequency_cm-1": 485, "symmetry": "Au (∥ b)", "relative_intensity": 8, "raman_active": false, "kinetic_energy": "O 80%, P 20%", "motion": "bends PO₄ groups"}, {"frequency_cm-1": 497, "symmetry": "Bg", "relative_intensity": null, "raman_active": true, "kinetic_energy": "O 91%", "motion": "bends PO₄ groups"}, {"frequency_cm-1": 532, "symmetry": "Ag", "relative_intensity": null, "raman_active": true, "kinetic_energy": "O 74%, P 26%", "motion": "bends PO₄ groups"}, {"frequency_cm-1": 545, "symmetry": "Bu (⊥ b)", "relative_intensity": 7, "raman_active": false, "kinetic_energy": "O 82%, P 16%", "motion": "bends PO₄ groups"}, {"frequency_cm-1": 551, "symmetry": "Bg", "relative_intensity": null, "raman_active": true, "kinetic_energy": "O 70%, P 30%", "motion": "bends PO₄ groups"}, {"frequency_cm-1": 576, "symmetry": "Au (∥ b)", "relative_intensity": 2, "raman_active": false, "kinetic_energy": "O 67%, P 27%", "motion": "bends PO₄ groups"}, {"frequency_cm-1": 665, "symmetry": "Ag", "relative_intensity": null, "raman_active": true, "kinetic_energy": "O 78%, P 22%", "motion": "bends PO₄ groups"}, {"frequency_cm-1": 683, "symmetry": "Bu (⊥ b)", "relative_intensity": 10, "raman_active": false, "kinetic_energy": "O 74%, P 22%", "motion": "bends PO₄ groups"}, {"frequency_cm-1": 891, "symmetry": "Au (∥ b)", "relative_intensity": 100, "raman_active": false, "kinetic_energy": "O 67%, P 33%", "motion": "stretches P–O antisymmetrically"}, {"frequency_cm-1": 928, "symmetry": "Bu (⊥ b)", "relative_intensity": 39, "raman_active": false, "kinetic_energy": "O 81%, P 19%", "motion": "stretches P–O"}, {"frequency_cm-1": 966, "symmetry": "Ag", "relative_intensity": null, "raman_active": true, "kinetic_energy": "O 94%", "motion": "stretches P–O"}, {"frequency_cm-1": 971, "symmetry": "Bg", "relative_intensity": null, "raman_active": true, "kinetic_energy": "O 69%, P 31%", "motion": "stretches P–O antisymmetrically"}, {"frequency_cm-1": 1012, "symmetry": "Bu (⊥ b)", "relative_intensity": 50, "raman_active": false, "kinetic_energy": "O 85%, P 15%", "motion": "stretches P–O"}, {"frequency_cm-1": 1066, "symmetry": "Ag", "relative_intensity": null, "raman_active": true, "kinetic_energy": "O 75%, P 25%", "motion": "stretches P–O antisymmetrically"}, {"frequency_cm-1": 1120, "symmetry": "Bu (⊥ b)", "relative_intensity": 44, "raman_active": false, "kinetic_energy": "O 59%, P 41%", "motion": "stretches P–O antisymmetrically"}, {"frequency_cm-1": 1208, "symmetry": "Ag", "relative_intensity": null, "raman_active": true, "kinetic_energy": "O 58%, P 42%", "motion": "stretches P–O antisymmetrically"}]}, "ground_state": {"method": "r²SCAN", "program": "dft", "energy_above_hull_meV_per_atom": 0, "magnetic_order": "none"}, "notes_on_the_results": {"notes": ["The Born charges, as means over directions and each element's atoms, are 2.71 for Sr, 3.18 for Pt, 4.04 for P and −1.75 for O. A line's dipole needn't follow from the mean Born charges, since their principal values run from 2.19 to 3.59 for Sr, from 2.99 to 5.01 for P and from −3.38 to −0.64 for O."]}, "run_times": {"this_property": ["r²SCAN DFPT Γ-point phonons, permittivity and Born charges with their ground state (12 atoms, 96 k-points, further k-points of its own for the field's response): 21 s on 16 vCPUs (AMD EPYC)."]}}